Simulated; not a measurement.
{"material": "amorphous SiO₂/largely crystalline HfO₂ with an oxide layer of 50% Bi and 50% Zr", "family": "dipole layers between amorphous silica and largely crystalline hafnia", "design": {"dopant": "Bi", "codopant": "Zr", "share": 50}, "added_cations_1e14_per_cm2": {"Bi": 3.63, "Zr": 3.63}, "method": "Learned potentials made this structure. NEP89 quenched the two films, and PET-MAD relaxed them, and then, with every mass set to 25 u, melted the middle of the stack at 5000 K, held it at 3200 K for 4.5 ps, cooled it to 1400 K in 9 ps and then to 100 K, and relaxed it. r²SCAN at 500 eV (PAW, Γ point, dipole correction) then relaxed it for up to 12 steps, towards 0.12 eV/Å. Atoms tagged 0 stayed where the potentials put them, and those tagged 2 moved as one body. The undoped stacks' and crystalline oxides' values were calculated beforehand in the DFT code, with the same PAW files. A threshold shift is the vacuum step of a blank, which is the same stack with a layer of HfO₂, less this stack's.", "check_against_measurements": "This method missed its check: for six elements, differences between mean shifts were 0.32 V off, where 0.25 was allowed and predicting no change gives 0.44. That supports a large change's direction, and not its size. The other quantities are unchecked. No measured shift was compared for Bi. No measured shift was compared for Zr.", "limits": "There is no silicon channel, gate metal or fixed charge, and the layer was put at the interface by hand. The potentials have no explicit long-range electrostatics. PET-MAD's energies favour large dipoles more than r²SCAN's do, so it probably exaggerates differences between layers. The slab's free faces can set its gap. The melt's height is fixed by an assumed volume for each oxide, which the added thickness mostly repeats.", "note": "This is one small glass. Its step scatters from glass to glass by 0.6 to 1.2 V, depending on the layer, so only the mean of many is a prediction. A state's shares are as the DFT code divides it among the atoms, and another division would give other shares.", "zero_of_the_shifts": "The blank only adds HfO₂ to HfO₂, which should shift nothing, yet its vacuum step lies 0.26 ± 0.05 V from that of the stack with no layer, for an unknown cause. So the zero of these shifts is unsure by about that much, and those from the blank were mostly more negative than the measured ones.", "threshold_shift_of_all_cells_V": {"mean": -0.333, "standard_error": 0.068, "cells": 127, "mean_from_the_stack_with_no_layer": -0.069}, "r2SCAN": {"vacuum_step_hafnia_less_silica_eV": 1.01, "slab_gap_eV": 1.591, "highest_filled_state_shares": {"O": 0.96, "Si": 0.0, "Hf": 0.04, "Zr": 0.0, "Bi": 0.0}, "lowest_empty_state_shares": {"O": 0.42, "Si": 0.03, "Hf": 0.0, "Zr": 0.01, "Bi": 0.54}, "threshold_shift_V": -2.376, "largest_force_left_eV_per_angstrom": 0.098, "dopants": {"Bi": {"effective_coordination_number": 3.75, "oxygen_bond_angstrom": 2.192, "share_of_its_oxygens_on_Si": 0.38, "share_of_its_oxygens_on_Hf": 0.46}, "Zr": {"effective_coordination_number": 5.05, "oxygen_bond_angstrom": 2.072, "share_of_its_oxygens_on_Si": 0.26, "share_of_its_oxygens_on_Hf": 0.68}}, "Si_O_Si_bridges": 41, "oxygens_on_one_Si": 14, "O_O_bonds": 0}, "structure_from_the_learned_potentials": {"cell_angstrom": [10.5, 10.5, 30.0], "elements": "O O O O O Si Si O Si Si Si Si O O O O O O Si O O O Si O Si Si O Si Si O O O O O O Si O O O O Si O O O O Si Si Si O O O Si Si Si O O O O O O O Si O O O Si O O Si Si O O Hf O O O Hf Hf O O O O Hf O O Hf O O Hf O Hf O O O Hf O O O O O Hf Hf O O O O O O O Hf O O O O O O O Hf Hf Hf Hf O O O O O Hf O O Hf Hf O O Hf Hf O O Hf Hf O Hf Hf O O Zr O O Bi Zr Zr O Zr O O O O O O Bi O Bi O O O O Bi", "tags": "0001110111010010110000111011001110100011000101001010110000100111100011111221121121211121112222111222211222222112111211222111222222121121121112211111111111111111111111", "positions_angstrom": [[0.65, 7.372, 8.882], [7.923, 1.244, 9.111], [8.606, 9.774, 6.098], [9.328, 1.949, 16.736], [1.212, 5.938, 11.024], [8.073, 6.529, 10.203], [7.054, 9.508, 6.54], [7.005, 6.478, 11.39], [8.322, 2.802, 9.455], [4.317, 4.791, 12.803], [3.577, 5.791, 7.472], [3.554, 0.242, 14.2], [9.646, 9.429, 8.405], [1.666, 3.479, 5.546], [8.909, 7.913, 10.352], [0.365, 2.667, 7.644], [0.14, 3.884, 12.169], [3.615, 5.078, 11.387], [6.63, 6.561, 7.276], [2.725, 1.775, 7.167], [2.504, 6.864, 6.873], [7.392, 6.573, 8.72], [9.899, 3.058, 17.875], [0.952, 1.364, 11.584], [7.012, 3.265, 12.132], [6.426, 0.661, 8.848], [5.532, 0.422, 10.233], [0.55, 2.828, 11.021], [10.016, 9.482, 6.837], [9.395, 3.806, 5.773], [9.802, 2.635, 10.037], [7.299, 3.451, 10.521], [2.62, 9.558, 13.693], [0.58, 0.2, 6.654], [6.929, 1.626, 12.244], [1.262, 1.297, 7.657], [8.175, 3.65, 8.086], [7.003, 2.709, 5.846], [8.048, 3.877, 13.136], [7.419, 3.942, 16.451], [0.353, 3.848, 6.497], [1.536, 0.612, 9.085], [5.041, 6.431, 7.564], [10.484, 4.373, 17.198], [3.737, 4.37, 6.727], [3.237, 3.068, 15.13], [5.783, 1.675, 6.156], [3.136, 2.977, 6.162], [4.441, 2.588, 16.157], [4.432, 2.27, 5.429], [2.619, 7.293, 15.758], [7.929, 3.869, 6.499], [2.386, 5.011, 10.375], [1.451, 0.152, 10.651], [6.676, 9.743, 8.113], [6.801, 7.912, 6.371], [5.627, 1.62, 7.79], [6.175, 0.134, 5.714], [8.744, 3.392, 18.977], [0.434, 5.36, 7.114], [0.163, 8.031, 6.42], [10.186, 8.497, 9.604], [0.481, 9.358, 10.714], [5.557, 3.866, 12.435], [5.882, 8.282, 14.326], [0.928, 6.899, 7.326], [2.892, 5.455, 8.904], [7.207, 5.324, 6.389], [5.913, 0.42, 12.005], [10.298, 5.427, 11.68], [1.814, 3.487, 10.227], [3.393, 3.945, 13.792], [1.611, 2.24, 20.14], [1.579, 0.091, 22.558], [10.323, 8.197, 24.569], [6.907, 1.282, 20.936], [6.716, 9.482, 18.144], [3.326, 1.508, 23.042], [8.267, 6.104, 18.706], [10.333, 1.417, 20.912], [6.828, 0.138, 24.513], [0.083, 6.594, 15.576], [10.324, 6.756, 23.045], [5.918, 7.866, 17.047], [3.334, 6.614, 20.876], [9.416, 7.777, 19.12], [5.075, 7.871, 22.755], [4.993, 10.434, 18.604], [5.203, 2.218, 20.285], [7.777, 8.968, 19.874], [5.076, 9.344, 24.143], [8.587, 5.343, 22.559], [3.326, 0.139, 24.515], [8.572, 7.869, 22.757], [4.618, 7.25, 15.517], [1.946, 10.424, 17.423], [2.47, 4.079, 16.164], [6.822, 8.197, 24.571], [5.075, 2.622, 22.751], [6.827, 5.387, 24.514], [5.076, 4.094, 24.142], [1.565, 5.926, 20.129], [10.172, 9.724, 19.177], [10.328, 5.388, 24.518], [3.326, 5.389, 24.516], [3.326, 8.199, 24.569], [8.587, 0.091, 22.559], [1.578, 5.341, 22.559], [10.328, 0.137, 24.516], [0.024, 0.111, 17.391], [8.532, 8.583, 17.352], [8.576, 2.62, 22.756], [3.001, 2.326, 18.431], [5.7, 2.576, 18.356], [0.69, 6.947, 18.46], [1.575, 7.869, 22.758], [2.944, 10.204, 10.986], [1.373, 5.809, 16.84], [3.324, 6.759, 23.044], [6.823, 6.758, 23.045], [1.576, 9.344, 24.144], [4.217, 10.289, 15.608], [10.182, 6.672, 20.789], [2.717, 5.46, 18.407], [5.08, 0.095, 22.558], [10.328, 2.947, 24.566], [8.576, 9.343, 24.144], [6.824, 2.948, 24.568], [1.578, 2.62, 22.755], [1.578, 4.093, 24.144], [8.652, 0.297, 20.418], [3.328, 2.947, 24.568], [6.88, 6.436, 20.93], [5.073, 5.575, 20.5], [6.825, 1.51, 23.043], [0.981, 4.071, 20.173], [6.524, 3.89, 20.725], [8.579, 4.093, 24.143], [3.725, 0.748, 17.32], [6.944, 0.124, 16.346], [4.077, 4.045, 17.81], [10.327, 1.506, 23.042], [5.077, 5.344, 22.557], [3.362, 1.523, 20.925], [6.924, 5.76, 17.107], [4.039, 3.915, 20.08], [7.779, 6.497, 15.342], [9.175, 4.968, 14.649], [7.247, 2.016, 17.114], [5.796, 7.672, 12.367], [4.642, 6.247, 13.48], [8.184, 4.874, 20.444], [0.466, 1.941, 18.439], [5.56, 5.381, 18.581], [2.68, 1.62, 14.597], [6.619, 9.498, 12.078], [9.82, 6.254, 12.953], [4.97, 5.448, 16.204], [7.981, 8.775, 15.259], [10.4, 9.637, 15.613], [3.99, 9.244, 9.538], [7.897, 0.719, 18.589], [4.652, 0.599, 12.998], [9.218, 5.394, 10.436], [4.49, 7.908, 10.902], [1.047, 8.256, 14.4]]}, "structure_after_r2SCAN": {"cell_angstrom": [10.5, 10.5, 30.0], "elements": "O O O O O Si Si O Si Si Si Si O O O O O O Si O O O Si O Si Si O Si Si O O O O O O Si O O O O Si O O O O Si Si Si O O O Si Si Si O O O O O O O Si O O O Si O O Si Si O O Hf O O O Hf Hf O O O O Hf O O Hf O O Hf O Hf O O O Hf O O O O O Hf Hf O O O O O O O Hf O O O O O O O Hf Hf Hf Hf O O O O O Hf O O Hf Hf O O Hf Hf O O Hf Hf O Hf Hf O O Zr O O Bi Zr Zr O Zr O O O O O O Bi O Bi O O O O Bi", "tags": "0001110111010010110000111011001110100011000101001010110000100111100011111221121121211121112222111222211222222112111211222111222222121121121112211111111111111111111111", "positions_angstrom": [[0.65, 7.372, 8.882], [7.923, 1.244, 9.111], [8.606, 9.774, 6.098], [9.765, 1.371, 16.622], [1.315, 5.887, 11.034], [8.105, 6.487, 10.199], [7.054, 9.508, 6.54], [7.023, 6.358, 11.362], [8.329, 2.79, 9.446], [4.351, 4.489, 12.784], [3.577, 5.791, 7.472], [3.761, -0.126, 14.141], [9.646, 9.429, 8.405], [1.666, 3.479, 5.546], [8.912, 7.888, 10.355], [0.365, 2.667, 7.644], [0.251, 3.844, 12.12], [3.682, 4.751, 11.334], [6.63, 6.561, 7.276], [2.725, 1.775, 7.167], [2.504, 6.864, 6.873], [7.392, 6.573, 8.72], [10.309, 2.462, 17.779], [1.003, 1.335, 11.564], [7.108, 3.089, 12.101], [6.426, 0.661, 8.848], [5.542, 0.353, 10.207], [0.582, 2.776, 10.968], [10.016, 9.482, 6.837], [9.395, 3.806, 5.773], [9.797, 2.59, 10.036], [7.285, 3.408, 10.494], [2.977, 9.097, 13.598], [0.58, 0.2, 6.654], [7.042, 1.442, 12.127], [1.262, 1.297, 7.657], [8.175, 3.65, 8.086], [7.003, 2.709, 5.846], [8.244, 3.648, 13.008], [7.806, 3.392, 16.382], [0.353, 3.848, 6.497], [1.536, 0.612, 9.085], [5.041, 6.431, 7.564], [10.84, 3.823, 17.149], [3.737, 4.37, 6.727], [3.443, 2.61, 15.053], [5.783, 1.675, 6.156], [3.136, 2.977, 6.162], [4.7, 2.124, 15.999], [4.432, 2.27, 5.429], [2.934, 6.831, 15.816], [7.929, 3.869, 6.499], [2.434, 4.913, 10.357], [1.483, 0.113, 10.638], [6.676, 9.743, 8.113], [6.801, 7.912, 6.371], [5.627, 1.62, 7.79], [6.175, 0.134, 5.714], [9.102, 2.718, 18.843], [0.434, 5.36, 7.114], [0.163, 8.031, 6.42], [10.18, 8.492, 9.607], [0.478, 9.35, 10.706], [5.687, 3.681, 12.504], [6.202, 7.772, 14.301], [0.928, 6.899, 7.326], [2.892, 5.455, 8.904], [7.207, 5.324, 6.389], [5.978, 0.267, 11.936], [10.375, 5.389, 11.661], [1.785, 3.436, 10.093], [3.47, 3.516, 13.703], [2.022, 1.629, 20.092], [2.002, -0.621, 22.47], [10.747, 7.484, 24.48], [7.318, 0.617, 20.842], [7.096, 8.902, 18.105], [3.75, 0.796, 22.954], [8.659, 5.442, 18.622], [10.761, 0.753, 20.817], [7.251, -0.574, 24.425], [0.428, 6.034, 15.493], [10.748, 6.044, 22.957], [6.193, 7.325, 17.052], [3.756, 5.918, 20.806], [9.76, 7.126, 19.066], [5.498, 7.159, 22.667], [5.396, 9.889, 18.574], [5.616, 1.538, 20.165], [8.173, 8.346, 19.812], [5.499, 8.632, 24.055], [9.01, 4.631, 22.471], [3.749, -0.573, 24.427], [8.996, 7.157, 22.669], [4.926, 6.757, 15.537], [2.415, 9.846, 17.356], [2.768, 3.62, 16.124], [7.245, 7.485, 24.483], [5.499, 1.91, 22.663], [7.25, 4.675, 24.426], [5.499, 3.382, 24.054], [1.959, 5.301, 20.092], [10.558, 9.079, 19.04], [10.752, 4.676, 24.43], [3.749, 4.677, 24.428], [3.75, 7.487, 24.481], [9.01, -0.621, 22.471], [2.001, 4.629, 22.471], [10.751, -0.575, 24.428], [0.506, -0.456, 17.347], [8.806, 7.866, 17.28], [9.0, 1.908, 22.668], [3.348, 1.762, 18.322], [6.028, 1.918, 18.184], [1.062, 6.387, 18.432], [1.998, 7.157, 22.67], [2.962, 10.122, 10.956], [1.702, 5.294, 16.826], [3.748, 6.047, 22.956], [7.247, 6.046, 22.957], [2.0, 8.632, 24.056], [4.566, 9.916, 15.466], [10.534, 5.988, 20.708], [3.061, 4.869, 18.365], [5.504, -0.617, 22.47], [10.751, 2.235, 24.478], [9.0, 8.631, 24.056], [7.248, 2.236, 24.48], [2.002, 1.908, 22.667], [2.002, 3.381, 24.056], [9.063, -0.338, 20.345], [3.752, 2.235, 24.48], [7.31, 5.75, 20.834], [5.493, 4.892, 20.43], [7.248, 0.798, 22.955], [1.354, 3.448, 20.092], [6.945, 3.216, 20.567], [9.003, 3.381, 24.055], [4.168, 0.245, 17.261], [7.347, -0.465, 16.29], [4.41, 3.474, 17.727], [10.751, 0.794, 22.954], [5.5, 4.632, 22.469], [3.779, 0.875, 20.822], [7.272, 5.202, 17.054], [4.45, 3.249, 19.969], [8.074, 5.967, 15.295], [9.466, 4.515, 14.586], [7.696, 1.439, 17.07], [5.758, 7.462, 12.369], [4.59, 5.969, 13.428], [8.62, 4.21, 20.36], [0.873, 1.359, 18.371], [5.901, 4.766, 18.474], [2.804, 1.174, 14.577], [6.55, 9.285, 11.984], [9.891, 6.13, 12.974], [5.325, 4.943, 16.076], [8.391, 8.208, 15.208], [10.765, 9.029, 15.585], [4.01, 9.096, 9.554], [8.322, 0.103, 18.512], [4.744, 0.475, 12.936], [9.294, 5.384, 10.405], [4.406, 7.686, 10.864], [1.435, 7.698, 14.368]]}, "run_times": ["melt and quench of 2 cells with the learned potential PET-MAD, 64 runs (166 atoms): 2,964 to 5,564 s each on 4 vCPUs (AMD EPYC).", "r²SCAN relaxation, 128 runs (166 atoms): 110 to 725 s each on 16 vCPUs (AMD EPYC, Intel Xeon).", "HSE06 single point, 4 runs (166 atoms): 494 to 808 s each on 16 vCPUs (AMD EPYC, Intel Xeon)."]}